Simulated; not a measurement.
{"formula": "Sc4Rh2Pd3", "space_group": "P-3m1", "property": "electric field gradients and quadrupole couplings", "method": {"name": "r²SCAN", "program": "our DFT code", "known_error": "In our tests on 74 crystals, 83 quadrupole couplings of various elements lay typically 10% from the measured ones, and within 25% four times in five, though small ones can be far off."}, "notes": ["The gradients are for atoms at rest. Vzz is the tensor's principal value of largest size. A coupling is the size of eQVzz/h, for the isotope's tabulated quadrupole moment Q (Stone, IAEA, INDC(NDS)-0833, 2021). A site's number counts its element's sites in the structure's order."], "caution": "Some of these results are doubtful; see the notes after them.", "values": {"sites": {"Sc1": {"Vzz_1e21_V_per_m2": 2.8, "asymmetry": 0.0, "Vzz_axis": "along c (along its bonds to Pd and Sc)", "isotope": "45Sc", "quadrupole_coupling_size_MHz": 14.9, "highest_NQR_line_MHz": 3.19}, "Sc2": {"Vzz_1e21_V_per_m2": -0.68, "asymmetry": 0.0, "Vzz_axis": "along c (along its bonds to Pd and Rh)", "isotope": "45Sc", "quadrupole_coupling_size_MHz": 3.6, "highest_NQR_line_MHz": 0.771}, "Rh": {"Vzz_1e21_V_per_m2": -7.54, "asymmetry": 0.0}, "Pd1": {"Vzz_1e21_V_per_m2": -3.33, "asymmetry": 0.0, "isotope": "105Pd", "quadrupole_coupling_size_MHz": 53.2, "highest_NQR_line_MHz": 15.9}, "Pd2": {"Vzz_1e21_V_per_m2": -0.09, "asymmetry": 0.0, "isotope": "105Pd", "quadrupole_coupling_size_MHz": 1.41, "highest_NQR_line_MHz": 0.423}}}, "structure": {"cell": {"a": 4.486, "c": 8.712}, "sites": [["Sc", "2c", 0, 0, 0.3298], ["Sc", "2d", "1/3", "2/3", 0.1123], ["Rh", "2d", "1/3", "2/3", 0.7848], ["Pd", "1a", 0, 0, 0], ["Pd", "2d", "1/3", "2/3", 0.4344]], "relaxed_in": "r²SCAN", "starting_structure": "a calculated one from the Alexandria database"}, "ground_state": {"method": "r²SCAN", "program": "our DFT code", "energy_above_hull_meV_per_atom": 104, "magnetic_order": "none"}, "notes_on_the_results": {"notes": ["The gradient at Pd1 and Pd2 is what is left of large parts that cancel. In our repeats of gradients over 0.3 × 10²¹ V/m² that passed our other checks, our DFT code's and VASP's sizes differed by over a quarter at 3 of 36 sites of Pd and 12 of 55 of Pt.", "At Rh, Pd1 and Pd2, a coarser mesh of k-points may change the gradient by up to a quarter, or by 0.04 × 10²¹ V/m² where it is small."]}, "run_times": {"this_property": ["Our DFT code, r²SCAN single point with electric field gradients, 2 runs (9 atoms): 13 s (3,087 k-points) and 20 s (1,536 k-points) on 16 vCPUs."]}}